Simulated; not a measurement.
{"formula": "SrCuCr2O8", "space_group": "P-1", "property": "relaxed structure and formation energy", "method": {"name": "r²SCAN+U (U = 3 eV on Cu and 1 eV on Cr)", "program": "dft", "known_error": "On oxides, oxysalts and halides of mono- and divalent Cu in our tests, each left out of the fit of its elements' energies, it missed measured formation enthalpies by 0.02 eV per atom on average. Its competing phases and elements may have used any of our builds. Put on one zero, their energies agreed within 0.13 meV per atom in nine of ten, but about one magnetic run in fifty ended in another state."}, "notes": ["A learned potential took the relaxation's first steps, and DFT finished it. No distortion of lower symmetry was looked for, except any that an order of spins or orbitals brings, so the crystal may be unstable against one.", "The hull is built from a list of measured and predicted phases of these elements, in the same method. Most of those were relaxed by a learned potential and then loosely by DFT, which in a few left the potential's cell as it was.", "The energies of the metals with a U, and of O₂, F₂ and Cl₂, each have a shift that is fitted to measured formation enthalpies.", "A label such as O1 counts that element's sites, in the structure's order.", "The formation energy is relative to fcc Sr (ferromagnetic in r²SCAN, unlike the real metal; the moments lower that metal by about 8 meV per Sr atom), Cu's fitted energy, Cr's fitted energy and O₂'s fitted energy.", "Our list of phases has no other structure of this formula, so none was compared.", "In our tests on ten oxides and oxychlorides of divalent Cu, the gap in r²SCAN with a U missed measured ones by 0.4 eV on average, and was from 1.0 too narrow to 0.4 too wide.", "r²SCAN+U can choose the wrong magnetic order, or give one to a crystal that really has none.", "With a U, an order of the d orbitals can distort a crystal far more than it really does."], "caution": "Some of these results are doubtful; see the notes after them.", "values": {"formation_energy_eV_per_atom": -1.861, "energy_above_hull_meV_per_atom": 60, "band_gap_eV": 1.88, "gap_is_direct": false, "least_direct_gap_eV": 1.9, "density_g_per_cm3": 4.24, "volume_Å3_per_atom": 12.49, "magnetic_order": "ferromagnetic", "kind_of_order_is_decided_in_this_method": false, "net_moment_μB_per_formula_unit": 1.0, "dimensions_of_bonding": 3, "is_polar": false, "nearest_neighbours_Å": {"Cr–O": 1.62, "Cu–O": 1.96, "Sr–O": 2.74}, "neighbours": {"Sr": "12 O at 2.74 to 3.00 Å [SrO₁₂ cuboctahedron]", "Cu": "6 O (2 at 1.96, 2 at 1.97 and 2 at 2.33 Å) [CuO₆ octahedron, uneven bonds, angles 86 to 94°]", "Cr": "4 O at 1.62 to 1.66 Å [CrO₄ tetrahedron, angles 106 to 114°]", "O1": "1 Cr at 1.62 Å, 1 Cu at 2.33 Å (Cr–O–Cu 124°) and 1 Sr at 2.74 Å", "O2 and O4": "1 Cr at 1.65 to 1.66 Å, 1 Cu at 1.96 to 1.97 Å (Cr–O–Cu 127°) and 1 Sr at 2.87 to 3.00 Å", "O3": "1 Cr at 1.64 Å and 3 Sr (1 at 2.79, 1 at 2.85 and 1 at 2.93 Å)"}, "shortest_distances_of_other_pairs_Å": {"Cu–Cr": 3.22, "Sr–Cr": 3.3}, "lowest_mixture_of_other_formulas": [{"formula": "SrCrO4", "space_group": "P2_1/c", "share_of_atoms": 0.5, "formation_energy_eV_per_atom": -2.479, "structure_is_from": "the Materials Project"}, {"formula": "CuCrO4", "space_group": "C2/c", "share_of_atoms": 0.5, "formation_energy_eV_per_atom": -1.362, "structure_is_from": "our own calculations"}], "energy_above_that_mixture_meV_per_atom": 60}, "structure": {"cell": {"a": 4.874, "b": 4.896, "c": 7.571, "alpha": 71.36, "beta": 87.84, "gamma": 62.09}, "sites": [["Sr", "1a", 0, 0, 0], ["Cu", "1f", 0.5, 0, 0.5], ["Cr", "2i", 0.2621, 0.4893, 0.7397], ["O", "2i", 0.0711, 0.4834, 0.3119], ["O", "2i", 0.2428, 0.8562, 0.6713], ["O", "2i", 0.3341, 0.3423, 0.9698], ["O", "2i", 0.4529, 0.7812, 0.3368]], "relaxed_in": "r²SCAN+U (U = 3 eV on Cu and 1 eV on Cr)", "before_relaxation": {"source": "a calculated one from the Alexandria database", "space_group": "R-3", "cell": {"a": 4.981, "c": 21.626}, "sites": [["Sr", "3a", 0, 0, 0], ["Cu", "3b", 0, 0, 0.5], ["Cr", "6c", 0, 0, 0.2453], ["O", "6c", 0, 0, 0.3224], ["O", "18f", 0.008, 0.3498, 0.8897]]}}, "notes_on_the_results": {"notes": ["The lowest orders that were compared lie within 1 meV per magnetic atom of each other, so in this method the crystal would order only below about 10 K, if at all, unless other pairs of spins couple more strongly.", "The crystal's relaxation began in space group R-3 with 12 atoms in the primitive cell, and didn't keep that symmetry.", "Through its 12 O, Sr shares edges with 6 Sr and 6 Cr, and corners with 6 Cu. Through its 6 O, Cu shares corners with 6 Sr and 6 Cr. Through its 4 O, Cr shares edges with 3 Sr, and corners with 3 Cu.", "The magnetic order is undecided, since the lowest states are too close to rank with confidence.", "Occupations of the d shells' natural orbitals, out of 1 for each spin, with U = 1 eV on Cr and 3 eV on Cu: Cu, majority 0.99 × 3, 0.98 × 2 and minority 0.99 × 3, 0.98, 0.30; Cr, 0.45 × 2, 0.44, 0.43, 0.42 in both spins.", "The electrons with a U may settle in several states, and this is the lowest that a search found in this cell. The orbitals with a U have less symmetry than the starting structure, and the atoms were free to follow.", "The band gap is indirect, from a point near k = (0.55, 0.18, 0.36) to a point near k = (−0.28, 0.06, 0.06). Both edges of the gap belong to the minority spin. The least direct gap within one spin lies at the zone-boundary point k = (0.5, 0, 0). Here k is in the reciprocal axes of the conventional cell."]}, "run_times": {"relaxation_and_ground_state": ["The learned potential PET-OMat, first guess at the structure, which DFT may not use (12 atoms): 11 s on 4 vCPUs (AMD EPYC).", "r²SCAN+U single point (12 atoms, 81 k-points, spin-polarised): 25 s on 4 vCPUs (AMD EPYC).", "r²SCAN+U search for the lowest filling of the orbitals, 3 runs (12 atoms, spin-polarised, light settings): from 9 s (18 k-points) to 1.9 min (25 k-points) on 4 vCPUs (AMD EPYC), summing to 2.4 min.", "r²SCAN+U single point, 14 runs (12 atoms): from 8 s (75 k-points, light settings) to 32 s (81 k-points, spin-polarised) on 4 vCPUs (AMD EPYC), summing to 4.3 min.", "r²SCAN+U single point, 9 runs (spin-polarised): from 9 s (24 atoms, 40 k-points, light settings) to 50 s (24 atoms, 144 k-points) on 16 vCPUs (AMD EPYC), summing to 2.6 min.", "r²SCAN+U relaxation, 2 runs (12 atoms, spin-polarised): 26 s (75 k-points, 11 steps) and 35 s (81 k-points, 13 steps) on 16 vCPUs (AMD EPYC).", "r²SCAN+U single point with band energies, 3 runs (12 atoms, 288 k-points, spin-polarised): from 19 s (bands at 38 k-points) to 29 s (bands at 232 k-points) on 16 vCPUs (AMD EPYC), summing to 68 s.", "Together these used 1.7 vCPU-hours."]}}